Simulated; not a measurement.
{"formula": "Ca2MgAsP", "space_group": "Cmc2_1", "property": "piezoelectric response", "method": {"name": "r²SCAN, from the Berry phases and stresses of strained cells, the Born charges and the vibrations at Γ, at 0 K", "program": "dft", "known_error": "In our tests of r²SCAN on three crystals like wurtzite, d₃₃ was 2 to 20% from the measured one, and a soft crystal's coefficients, or those whose electrons' and atoms' parts largely cancel, can be much further off."}, "notes": ["The coefficients are the independent ones of one domain, in Voigt's notation, with x along a and y in the plane of a and b. e is for a held strain, and d for a free crystal. Both change sign in the inverted crystal.", "The remaining notes are on the crystal's structure and ground state.", "The gap in r²SCAN is typically 20 to 30% too narrow, by our tests."], "structure": {"cell": {"a": 4.219, "b": 15.943, "c": 7.286}, "sites": [["Ca", "4a", 0, 0.0388, 0], ["Ca", "4a", 0, 0.2051, 0.35], ["Mg", "4a", 0, 0.4016, 0.1576], ["As", "4a", 0, 0.4375, 0.7951], ["P", "4a", 0, 0.1755, 0.7465]], "relaxed_in": "r²SCAN", "starting_structure": "a calculated one from the Open Quantum Materials Database"}, "values": {"largest_longitudinal_e_C_per_m2": 0.26, "largest_longitudinal_d_pC_per_N": 5.1, "largest_shear_d_pC_per_N": 10.3, "size_of_hydrostatic_d_pC_per_N": 1.1, "largest_longitudinal_g_mV_m_per_N": 39.1, "largest_thickness_coupling_k2_percent": 0.6, "largest_shear_thickness_coupling_k2_percent": 2.1, "largest_clamped_film_e31f_C_per_m2": 0.42, "largest_harvesting_figure_GPa": 1.4, "e_C_per_m2": {"e15": 0.07, "e24": -0.23, "e31": 0.21, "e32": -0.32, "e33": 0.25}, "d_pC_per_N": {"d15": 1.6, "d24": -7.6, "d31": 2.1, "d32": -6.1, "d33": 5.1}, "elastic_constants_GPa": {"C11": 117, "C12": 31.5, "C13": 31.1, "C22": 89.6, "C23": 31.2, "C33": 72.0, "C44": 30.9, "C55": 42.4, "C66": 38.2}}, "ground_state": {"method": "r²SCAN", "program": "dft", "energy_above_hull_meV_per_atom": 0, "magnetic_order": "none"}, "notes_on_the_results": {"notes": ["The longitudinal e is largest in size along (x, y, z) = (0.00, 0.86, 0.50), at −0.26 C/m². Of that, +0.09 comes from the electrons with the atoms held, and −0.35 from the atoms' shifts.", "A plate's most nearly longitudinal thickness vibration has a coupling k² of up to 0.6%, with the plate's normal along c. Along it, the static permittivity with the cell held is 14.4, and the stiffness against stretching is 72 GPa. A shear thickness vibration's k² is up to 2.1%, with the normal along (x, y, z) = (0.00, 0.49, 0.87). Its motion is along (x, y, z) = (0.00, 0.81, −0.59), with an e of 0.27 C/m² in size and a stiffness at zero field of 25.7 GPa. The static permittivity along that normal is 14.6.", "In a film that its substrate holds in the plane, the transverse coefficient e₃₁,f, which is the charge on its faces for a stretch in the plane, is up to 0.42 C/m² in size, with the film's normal along c. With that normal, e₃₁,f is −0.42 C/m² for a stretch along (x, y, z) = (0.00, 1.00, 0.00), against +0.11 for one across that. Of the −0.42, +0.09 comes from the electrons with the atoms held, and −0.51 from the atoms' shifts. The harvesting figure e₃₁,f²/ε is up to 1.4 GPa, with the normal along c, where the film's relative permittivity is 14.5.", "In size, the largest longitudinal d is 5.1 pC/N, along c. The largest voltage coefficient g of a plate with electrodes on its faces, which is d over the free crystal's permittivity, both along its normal, is 39.1 mV m/N, along c. The largest shear coefficient of any cut is 10.3 pC/N in size, with the field along (x, y, z) = (0.00, 0.52, 0.86), and the shear in a plane that contains the field. The hydrostatic coefficient, which is the polarisation that an equal pressure on all sides gives, is 1.1 pC/N in size. For a field along the polar axis, in whichever sense gives the larger result, the least of the three principal strain coefficients is −5.1 pC/N."]}, "run_times": {"this_property": ["r²SCAN DFPT Γ-point phonons, permittivity and Born charges with their ground state (10 atoms, 60 k-points, further k-points of its own for the field's response): 48 s on 16 vCPUs (Intel Xeon).", "r²SCAN single point with Berry-phase polarisation (10 atoms, 320 k-points): 68 s on 4 vCPUs (Intel Xeon).", "r²SCAN single point with Berry-phase polarisation, 6 runs (10 atoms, 320 k-points): 11 to 36 s each on 16 vCPUs, summing to 2.1 min.", "Together these used 51 vCPU-minutes."]}}